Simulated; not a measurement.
{"formula": "Na3H2At", "space_group": "I4/mmm", "property": "band gap", "method": {"name": "HSE06, without phonons or spin–orbit coupling, but for the values that name the coupling", "program": "dft", "known_error": "We have no test against measurement on compounds of At, and in our tests on ten ionic halides to which it gave 4 to 6 eV, HSE06 was 1.1 to 2.6 eV narrower than the measured band gap."}, "notes": ["The change that spin–orbit coupling makes to the gap is from HSE06 made self-consistent with it.", "Coordinates of k are in the reciprocal axes of the conventional cell.", "The remaining notes are on the crystal's structure and ground state.", "Nearly all the compounds of At from which the hull is built are copies of like elements' compounds, so a missing competing phase is likelier than usual.", "Spin–orbit coupling, left out unless a result names it, is strong in At. In our r²SCAN tests it raised four astatides' formation energies by 0.2 eV per At atom, lowered KAtF₄'s by as much, and narrowed the astatides' gaps by up to 0.9 eV."], "values": {"band_gap_eV": 4.18, "gap_type": "indirect", "valence_top_at": "zone-boundary point k = (0, 0, 1)", "conduction_bottom_at": "zone-boundary point k = (0.5, 0.5, 0)", "least_direct_gap_eV": 4.47, "least_direct_gap_at": "zone-boundary point k = (0, 0, 1)", "band_gap_with_spin_orbit_eV": 3.69, "least_direct_gap_with_spin_orbit_eV": 3.99}, "structure": {"cell": {"a": 4.582, "c": 12.063}, "sites": [["Na", "2a", 0, 0, 0], ["Na", "4d", 0, 0.5, 0.25], ["H", "4e", 0, 0, 0.1918], ["At", "2b", 0, 0, 0.5]], "relaxed_in": "r²SCAN", "starting_structure": "a guess, made by putting other elements into another crystal's structure, with its cell estimated from like compounds, by learned potentials and a fit to DFT's volumes"}, "ground_state": {"method": "r²SCAN", "program": "dft", "energy_above_hull_meV_per_atom": 27, "band_gap_eV": 3.84, "band_gap_with_spin_orbit_eV": 3.43, "magnetic_order": "none"}, "notes_on_the_results": {"notes": ["The remaining notes are on the crystal's structure and ground state.", "The crystal's relaxation began in space group Immm with 6 atoms in the primitive cell, and ended within 0.03 Å of the higher symmetry of space group I4/mmm."]}, "run_times": {"this_property": ["HSE06 single point with band energies (6 atoms, 48 k-points, bands at 5 k-points): 9 s on 16 vCPUs (Intel Xeon).", "HSE06 single point (6 atoms, 32 k-points): 12 s on 16 vCPUs (Intel Xeon).", "HSE06+SOC single point (6 atoms, 32 k-points): 42 s on 16 vCPUs (Intel Xeon).", "Together these used 17 vCPU-minutes."]}}